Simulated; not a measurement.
{"formula": "YVW2O8", "space_group": "P2/c", "property": "effective masses", "method": {"name": "r²SCAN+U without spin–orbit coupling or phonons, as the bare bands' conductivity masses, averaged over each edge's carriers at 300 K", "program": "The DFT code and BoltzTraP2 26.3.1"}, "notes": ["A carrier's mass is the harmonic mean over directions.", "The distance to the next band is the least at one k-point, among the states within 0.1 eV of the edge.", "A density-of-states mass is that of one band with both spins which would hold as many carriers.", "Spin–orbit coupling on its heavy atoms can change the masses markedly.", "The moments are held in their order, which a real crystal may have lost at 300 K. Another order, even of nearly the same energy, can halve or double a heavy mass.", "These masses can depend strongly on the U, and with the same U two codes differed by a quarter in one of our tests. Real carriers in such a crystal may hop as small polarons, which are left out.", "Coordinates of k are in the reciprocal axes of the conventional cell.", "The remaining notes are on the crystal's structure and ground state.", "The gap in r²SCAN+U may be too narrow, but a U on Mo or W can also open a gap in a crystal that is really a metal.", "The magnetic orders were compared without spin–orbit coupling, which is strong on W, and can change which is lowest.", "r²SCAN+U can choose the wrong magnetic order, or give one to a crystal that really has none."], "caution": "Some of these results are doubtful; see the notes after them.", "values": {"electron_mass_mₑ": 3.9, "electron_masses_by_direction_mₑ": {"at 5° from c": 2.1, "along b": 4.4, "at 5° from the normal to the bc plane": 15}, "electron_density_of_states_mass_mₑ": 3.6, "effective_density_of_conduction_states_at_300_K_per_cm3": 1.7e+20, "conduction_bottom_at": "Γ", "distance_to_the_next_conduction_band_of_its_spin_eV": 0.0, "distance_to_the_conduction_bottom_of_the_other_spin_eV": 1.13, "hole_mass_mₑ": 4.3, "hole_masses_by_direction_mₑ": {"at 5° from the normal to the ab plane": 2.5, "at 5° from a": 5.5, "along b": 9.3}, "hole_density_of_states_mass_mₑ": 2.9, "effective_density_of_valence_states_at_300_K_per_cm3": 1.2e+20, "valence_top_at": "zone-boundary point k = (0, 0.5, 0)", "distance_to_the_next_valence_band_of_its_spin_eV": 0.02, "distance_to_the_valence_top_of_the_other_spin_eV": 2.34}, "structure": {"cell": {"a": 5.218, "b": 5.652, "c": 10.764, "beta": 116.05}, "sites": [["Y", "2e", 0, 0.1721, 0.25], ["V", "2f", 0.5, 0.8328, 0.25], ["W", "4g", 0.2407, 0.3373, 0.9952], ["O", "4g", 0.1737, 0.4001, 0.6153], ["O", "4g", 0.251, 0.1131, 0.1227], ["O", "4g", 0.2861, 0.146, 0.8583], ["O", "4g", 0.3279, 0.3818, 0.4075]], "relaxed_in": "r²SCAN+U (U = 1 eV on V and 3 eV on W)", "starting_structure": "a calculated one from the Materials Project"}, "ground_state": {"method": "r²SCAN+U", "program": "dft", "energy_above_hull_meV_per_atom": 64, "magnetic_order": "ferromagnetic"}, "notes_on_the_results": {"notes": ["The remaining notes are on the crystal's structure and ground state.", "A U works against bonds between atoms of Mo or W, and favours moments in their place. In this crystal, atoms of Mo or W have moments, and their polyhedra share edges or faces. Not all such neighbours really bond. But if these do, their moments, their couplings and the gap may be false, and a form with shorter bonds may be more stable. An oxide may also seem much more stable than it is: of 36 with such moments, the U lowered the energy above the hull in 28, and by over 100 meV per atom in 11."], "on_the_method": {"known_error": "We have no test on magnets or on bands as narrow as its electrons' and holes', whose masses depend strongly on the functional and the U, and whose real carriers often hop as small polarons."}}, "run_times": {"this_property": ["r²SCAN+U single point with band energies, 6 runs (24 atoms, 144 k-points, spin-polarised): from 28 s (bands at 19 k-points) to 69 s (bands at 320 k-points) on 16 vCPUs (AMD EPYC), summing to 4.8 min.", "BoltzTraP2, band interpolation and Boltzmann transport (24 atoms, 6 bands, 590 irreducible k-points): 34 s on 4 vCPUs (AMD EPYC).", "Together these used 79 vCPU-minutes."]}}